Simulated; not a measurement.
{"formula": "LaCu", "space_group": "Pnma", "property": "Bader charges", "method": {"name": "r²SCAN, with Bader's analysis of the density", "program": "our DFT code", "known_error": "In our tests on over 100 crystals, our DFT code's and VASP's mean charges of an element differed by 0.01 e in the median, and by about 0.3 e at most, in perchlorates, where our DFT code's match a calculation with all the electrons."}, "notes": ["A Bader charge is not an oxidation state: in a salt it's usually smaller, and in an alloy it also counts how the atoms share the space.", "Our own script averages the atoms' charges, and gives any maximum of the density on a bond between two like atoms of a non-metal or metalloid to those atoms.", "Electrons between the atoms, as in an electride, count as an atom's unless the density has a maximum there."], "values": {"mean_charges_e": {"La": 1.08, "Cu": -1.08}, "mean_basin_volumes_Å3": {"La": 26.3, "Cu": 22.9}}, "structure": {"cell": {"a": 7.668, "b": 4.617, "c": 5.555}, "sites": [["La", "4c", 0.1749, 0.25, 0.0934], ["Cu", "4c", 0.0321, 0.25, 0.5961]], "relaxed_in": "r²SCAN", "starting_structure": "a calculated one from the Materials Project"}, "ground_state": {"method": "r²SCAN", "program": "our DFT code", "energy_above_hull_meV_per_atom": 0, "magnetic_order": "none"}, "run_times": {"this_property": ["Our DFT code, r²SCAN single point with Bader charges (8 atoms, 448 k-points): 21 s on 4 vCPUs (AMD EPYC)."]}}